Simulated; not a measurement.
{"fragment": "AlH2(N(CH3)2)", "formula": "AlC2H8N", "face": "θ-CuAl₂(101)", "about": "Part of a network of reactions for the thermal atomic layer deposition of CuAl2 on itself. The slab was cut from the crystal at rev-vdW-DF2's lattice (a = 6.044, c = 4.870 Å), and is 6.3 Å thick, with its lowest 42% of atoms held and Al and Cu outermost. In rev-vdW-DF2 its surface energy is 20% above that of the lowest face that was tried, (001), at chemical potentials midway between those of the film's equilibria with its two neighbouring solids. In rev-vdW-DF2's tests of this slab with Cl, CO and an adatom, a finer k-mesh than the energies' moved an energy of adsorption by up to 0.03 eV (2.5%), a wider cell (where the site was the same) by 0.01 eV (1.1%), and more held layers by 0.11 eV (10.4%), where the percentages are of those energies' mean size. By rev-vdW-DF2's static energies this ending would take up more Al even at the film's Al-poor limit, so a lone fragment here binds to a face that would probably be partly covered. The film is taken to be this form of the crystal, though it may grow in another, or be amorphous.", "method": "Plane-wave PAW DFT. rev-vdW-DF2 made the structures and vibrations, from starts that learned potentials proposed, and r²SCAN+rVV10, optB88-vdW and RPBE are single points on those structures. optB88-vdW is close kin to rev-vdW-DF2, so their agreement shows little, and RPBE has no dispersion, so it binds large fragments too weakly. A star marks what is adsorbed. Each fragment is alone in its cell on a clean face, where a film that grows is crowded and rough. Energies are electronic, with no zero-point energy unless they say so. The slab is Al48Cu24, with its lowest 30 atoms held, in a cell of 1.41 nm² by 22.5 Å, with a dipole correction. Its k-mesh is 2×2 shifted for structures and 3×3 shifted for energies, which are extrapolated from a Gaussian smearing of 0.2 eV. Each energy had a search for lower electronic states. rev-vdW-DF2's also tested for a magnet, and the other methods have spin only where it found one. Free molecules and solids were relaxed in rev-vdW-DF2 too, in cells and meshes of their own, and each method has one cutoff for them and the slab. Atoms count as bonded within 1.22 times the sum of their covalent radii plus 0.1 Å, and hollows of different stacking aren't told apart. Wavenumbers are with the slab held still, so by the reduced mass the stretch of a bond to one of its atoms is too low, by up to about half where that atom is much the lighter.", "search": "The learned potential PET-MAD relaxed 112 starts, which were made by docking it at random sites. It then tried 64 changes to the lowest. Another learned potential relaxed 144 more starts. DFT relaxed 5 of the proposed structures.", "known_errors": ["Against 9 binding energies of H, O and small molecules on Ru, Rh and Ir, derived from measurements, the mean absolute error was 0.33 eV (29% of the mean size) in rev-vdW-DF2, 0.49 (43%) in r²SCAN+rVV10, 0.33 (29%) in optB88-vdW and 0.29 (25%) in RPBE. In rev-vdW-DF2, all of them were too strong. RPBE's error is mostly that of NH₃ and two alkanes, which it binds too weakly or not at all. In rev-vdW-DF2, 7 differences between them of over 0.2 eV (0.61 on average) were 25% off, and 100% had the right sign. So rev-vdW-DF2 missed our pass mark (0.2 eV and 25%, with differences under 50% off and 85% right in sign). Trends between faces are barely tested. No measured case had a halogen, a precursor or a large ligand, or was on Mo or a compound.", "In all 26 whole reactions that were checked against tabulated enthalpies (of metal halides, carbonyls and RuO₄), all four methods put the way from the gaseous precursor to the film too far uphill, by a mean 1.6 to 1.9 eV a molecule (47% to 57% of the mean size). Their spread doesn't show this error, and how it's shared among the steps is unknown.", "A random 75 early fragments were searched again, about three times as hard and from another seed. In rev-vdW-DF2 that found a state over 0.1 eV lower (3% of a mean formation energy) in 6 of them, by at most 0.8 eV. The larger ones among them had had about 50 to 65 starts on PET-MAD, where later ones have 112."], "first_starts_that_became_something_else_on_PET-MAD": {"AlH(N(CH3)2)* + H*": 20, "Al(N(CH3)2)* + 2 H*": 3}, "adsorption_energy_eV": {"reaction": "AlH2(N(CH3)2)(g) → AlH2(N(CH3)2)*", "rev-vdW-DF2": -1.99, "r²SCAN+rVV10": -2.38, "optB88-vdW": -2.01, "RPBE": -1.04, "range": "1.34 eV, 72% of their mean size (0.39 eV without RPBE)", "signs": "agree"}, "formation_energy_eV": {"reaction": "Al(solid) + 2 CH4(g) + NH3(g) → AlH2(N(CH3)2)* + 1.5 H2(g)", "rev-vdW-DF2": 0.38, "r²SCAN+rVV10": 0.36, "optB88-vdW": 0.15, "RPBE": 1.72, "range": "1.57 eV, 241% of their mean size (0.23 eV without RPBE)", "signs": "agree"}, "desorption": {"about": "Whole, by detailed balance with an ideal gas, assuming that every collision sticks with no barrier, on 15 sites a nm². It may react sooner. The adsorbate's atoms vibrate harmonically on a rigid slab, with imaginary modes and those under 50 cm⁻¹ raised to that, which understates the entropy of what is loosely bound.", "°C": [200, 300, 400], "rev-vdW-DF2_zero_point_change_on_adsorbing_eV": 0.04, "free_energy_of_adsorption_at_10_Pa_eV": {"rev-vdW-DF2": [-0.62, -0.34, -0.07], "r²SCAN+rVV10": [-1.01, -0.74, -0.46], "optB88-vdW": [-0.63, -0.36, -0.09], "RPBE": [0.33, 0.6, 0.88]}, "log10_rate_constant_per_s": {"rev-vdW-DF2": [-2.6, 0.9, 3.4], "r²SCAN+rVV10": [-6.8, -2.5, 0.4], "optB88-vdW": [-2.8, 0.8, 3.3], "RPBE": [7.5, 9.2, 10.5], "range": [14.3, 11.7, 10.1], "range_without_RPBE": [4.2, 3.4, 3.0]}}, "in_rev-vdW-DF2": {"bonded": "Al to 2 Al and 1 Cu; N to 1 Al; H to 1 Al", "bonds_to_the_slab_Å": {"Al1–Cu(s)": [2.4], "Al1–Al(s)": [2.81, 2.82], "N6–Al(s)": [1.98], "H11–Al(s)": [1.82]}, "own_bonds_Å": {"Al1–N6": 1.99, "C2–N6": 1.48, "N6–C7": 1.48, "Al1–H11": 1.73, "Al1–H12": 1.59}, "bader_charge_e": -0.31, "bader_charges_e": {"Al1": 2.09, "C2": 0.28, "N6": -1.51, "C7": 0.29}, "work_function_eV": {"clean": 4.6, "with_it": 4.24}, "d_band_centre_of_the_bonded_atoms_when_clean_eV": -3.3, "largest_move_of_a_slab_atom_Å": 0.26, "wavenumbers_cm-1": "68 88 120 173 186 237 246 252 273 301 408 416 487 555 620 882 1017 1077 1091 1107 1141 1207 1327 1386 1411 1422 1437 1437 1454 1849 2900 2903 2959 2968 2979 3000", "poses_and_their_eV_above_it_on_the_structures_mesh": [["Al to 2 Al and 1 Cu; N to 1 Al; H to 1 Al", 0.0], ["Al to 2 Al and 1 Cu; N to 1 Al; H to 1 Al", 0.03], ["Al to 1 Al and 1 Cu; N to 1 Al; H to 1 Al", 0.07], ["Al to 2 Al and 1 Cu; N to 1 Al; H to 1 Al", 0.1], ["Al to 2 Al and 1 Cu; N to 1 Al; H to 1 Al", 0.24]], "structure_Å": "Al1 0.00 0.00 1.80; C2 2.78 -0.14 2.54; H3 2.54 -0.01 3.61; H4 2.84 0.85 2.07; H5 3.77 -0.63 2.46; N6 1.74 -0.96 1.87; C7 1.66 -2.29 2.52; H8 2.64 -2.81 2.46; H9 0.91 -2.92 2.02; H10 1.39 -2.18 3.58; H11 -0.99 -1.35 1.36; H12 -0.44 0.54 3.23; Al(s) -0.87 -1.42 -0.46; Cu(s) 0.25 0.95 -0.38; Al(s) 1.89 -0.88 -0.10"}, "run_times": ["a search for a fragment's poses with the learned potential PET-MAD (84 atoms): 393 s on 16 vCPUs (Intel Xeon).", "relaxations with a learned potential, and not DFT (84 atoms): 30 s on one shared H100.", "rev-vdW-DF2 relaxation of a slab, 6 runs (72 to 84 atoms): 53 to 299 s each on 16 vCPUs (AMD EPYC, Intel Xeon).", "rev-vdW-DF2 single point on a slab, with a search for lower electronic states, 4 runs (72 to 84 atoms): 18 to 290 s each on 16 vCPUs (AMD EPYC, Intel Xeon).", "r²SCAN+rVV10 single point on a slab, with a search for lower electronic states, 2 runs (72 to 84 atoms): 131 to 152 s each on 16 vCPUs (AMD EPYC, Intel Xeon).", "optB88-vdW single point on a slab, with a search for lower electronic states, 2 runs (72 to 84 atoms): 28 to 48 s each on 16 vCPUs (AMD EPYC).", "RPBE single point on a slab, with a search for lower electronic states, 2 runs (72 to 84 atoms): 21 to 34 s each on 16 vCPUs (AMD EPYC).", "rev-vdW-DF2 force constants of an adsorbate by finite differences in the DFT code, 2 runs (84 atoms): 435 to 541 s each on 16 vCPUs (AMD EPYC, Intel Xeon)."]}